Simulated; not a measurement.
{"formula": "Tl3VS4", "space_group": "I-43m", "property": "the band gap in the modified Becke–Johnson potential, a semilocal stand-in for a hybrid", "method": {"name": "the mBJ potential, starting from the crystal as relaxed in r²SCAN+rVV10", "program": "VASP 6.6.1", "run_in": "mBJ", "in_general": "Tran and Blaha's potential (2009) is made for gaps. It is self-consistent on the ground state's structure and magnetic order, without spin–orbit coupling. In our tests against measured gaps, it erred by 0.2 eV without bias for 29 common s–p semiconductors, where r²SCAN was 0.55 too low. mBJ averaged 0.7 too low for wide-gap insulators, 0.4 for empty d shells and 1.3 for copper(I). Open d shells can be far off. VASP gives the potential and its levels, and our own scripts find the band edges.", "caveats": ["The authors of mBJ fitted its two parameters to the measured band gaps of 23 solids, and this crystal may have been among them."]}, "structure": {"cell": {"a": 7.503}, "sites": [["Tl", "6b", 0, 0.5, 0.5], ["V", "2a", 0, 0, 0], ["S", "8c", 0.1657, 0.1657, 0.1657]], "relaxed_in": "r²SCAN+rVV10", "starting_structure": "a measured one from the Crystallography Open Database"}, "values": {"band_gap_in_mBJ_in_eV": 2.02, "excess_of_the_least_direct_gap_over_the_band_gap_in_mBJ_in_eV": 0}, "notes_on_the_results": {"notes": ["Band gap in mBJ, by VASP, on the structure that r²SCAN+rVV10 gave: 2.02 eV, direct, at N.", "The potential's strength c, which follows from the cell's mean of |∇ρ|/ρ, is 1.25. Becke and Johnson's own potential has c = 1.", "Band gap in r²SCAN+rVV10 itself, by our DFT code in the ground state: 2.11 eV, direct, at N."]}, "run_times": {"this_calculation": ["VASP, mBJ ground state and band-edge search (8 atoms, 4×4×4 k-mesh): 5.0 min on 16 vCPUs (Intel Xeon)."]}}